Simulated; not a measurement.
{"material": "amorphous Si₅₅La₃₀Ti₁₀B₅ oxide", "nominal_atomic_percent": {"B": 1.77, "La": 10.62, "O": 64.6, "Si": 19.47, "Ti": 3.54}, "how_its_cells_were_made": "The learned potential PET-MAD-S 1.6 cooled 6 melts of about 99 atoms (starting temperature 4000 to 4400 K) at 110 to 120 K/ps, with its pressure corrected to DFT's, to 45% of their starting temperature, and then to 300 K in a few ps. VASP, in r²SCAN+rVV10 without spin, then relaxed each glass's atoms and volume at 0 K. Springs kept the hot anions from pairing. So fast a quench leaves more disorder than a real glass has, and the composition may really crystallise or unmix.", "cells": 6, "density": {"method": "The volume that VASP's r²SCAN+rVV10 gave after the learned potential's quench.", "known_error": "It was 4% from the measured density (root mean square) in 45 oxide glasses and dense films.", "g_per_cm3": 3.83}, "thermal_conductivity": {"method": "Calculated by the harmonic theory of Allen and Feldman, in r²SCAN+rVV10 without spin, by our plane-wave PAW DFT code. That relaxed each cell's atoms again at its volume, to 0.003 eV/Å, and found its force constants by perturbation theory, at 500 eV and Γ. They were interpolated to 4×4×4 wavevectors, with the long-ranged forces of the Born charges. A mode's diffusivity sums its couplings to the others by the heat flux, and we gave that sum's delta function a Gaussian's standard deviation of 1.2 to 1.4 meV, which is four spacings of the lower half of the modes. The modes have Bose–Einstein statistics, and the structure is frozen at every temperature. Anharmonicity, the long free paths of sound waves, any electrons' heat and a film's interfaces are left out.", "known_error": "It usually reads low, and it failed its check on films. For about 55 bulk oxide glasses at room temperature, it gave a median 0.8 of the measured value, and 0.65 to 1.1 for eight in ten. About a quarter of those were measured as diffusivities, which we multiplied by our own heat capacities. For 19 oxide and nitride films the median was 0.8 too, but that range was 0.5 to 1.6, and it predicted the changes between one laboratory's films no better than assuming none. In–Zn and In–Ga–Zn oxides read 0.45 to 0.75, and no oxide of Hf or Zr could be checked. Other temperatures are nearly unchecked, and the cold values can be much lower still, as Si₃N₄'s was at 100 K.", "numerical_tests": "In tests on three to fourteen oxide cells each, other k-points, a higher cutoff or HSE06 moved the value at 300 K by under 2%. Twice the atoms moved Al₂O₃'s by 2%, and SiO₂'s by −1 ± 8%. VASP's force constants, with our own sum, agreed within 3% in two cells.", "at_300_k_w_per_m_k": 0.653, "its_standard_error_over_the_cells": 0.01, "by_cell_at_300_k_w_per_m_k": {"1": 0.669, "2": 0.621, "3": 0.61, "4": 0.686, "5": 0.648, "6": 0.684}, "thermal_diffusivity_at_300_k_mm2_per_s": 0.333, "by_temperature_w_per_m_k": {"100 K": 0.361, "150 K": 0.475, "200 K": 0.554, "250 K": 0.61, "300 K": 0.653, "400 K": 0.711, "500 K": 0.748, "600 K": 0.772}}, "minimum_thermal_conductivity": {"method": "Cahill and Pohl's formula, for comparison, with the speeds of sound from Voigt's averages of VASP's r²SCAN+rVV10 elastic constants. For those a learned potential proposed how the ions follow a strain.", "known_error": "For about 75 oxides and nitrides, the value at 300 K was a median 1.0 times the measured one, and 0.7 to 1.6 for eight in ten. Such cells' Young's moduli average about a fifth under the measured ones, so the speeds are probably a tenth low.", "longitudinal_and_transverse_speeds_km_per_s": [5.01, 2.73], "at_300_k_w_per_m_k": 0.9, "at_high_temperature_w_per_m_k": 1.0}, "thermodynamics": {"method": "Our harmonic sums over the same r²SCAN+rVV10 modes of our DFT code, at constant volume.", "known_error": "They weren't checked against measurements. They leave out anharmonicity, expansion, the glass transition and the configurational entropy.", "heat_capacity_j_per_g_k": {"100 K": 0.215, "150 K": 0.316, "200 K": 0.396, "250 K": 0.46, "300 K": 0.512, "400 K": 0.589, "500 K": 0.638, "600 K": 0.671}, "vibrational_entropy_at_300_k_j_per_k_and_mole_of_atoms": 17.7, "zero_point_energy_mev_per_atom": 87.9}, "vibrations": {"method": "Our sums over the same harmonic r²SCAN+rVV10 modes and Allen–Feldman diffusivities of our DFT code, with the cells pooled. A participation ratio is 1 where all atoms share a mode's energy equally.", "known_error": "They weren't checked against measurements. In four cells of various glasses, VASP's wavenumbers agreed within about 5 cm⁻¹ (root mean square). So small a cell describes the lowest band poorly, and overstates a localised mode's participation ratio.", "columns": ["per cent of the modes", "their mean diffusivity in mm²/s", "per cent of the conductivity at 300 K", "their mean participation ratio at Γ", "per cent of the infrared intensity at Γ, by the Born charges of every cell"], "by_wavenumber_per_cm": {"0 to 100": [9.3, 0.607, 25.2, 0.21, 0.9], "100 to 200": [16.0, 0.414, 28.7, 0.37, 4.6], "200 to 300": [13.4, 0.297, 16.0, 0.42, 5.6], "300 to 400": [12.3, 0.268, 11.9, 0.38, 6.6], "400 to 500": [11.4, 0.264, 9.4, 0.4, 10.6], "500 to 600": [7.1, 0.189, 3.6, 0.29, 5.3], "600 to 700": [4.8, 0.13, 1.3, 0.18, 5.5], "700 to 800": [4.5, 0.118, 0.9, 0.17, 6.0], "800 to 900": [4.4, 0.082, 0.5, 0.11, 11.4], "900 to 1000": [7.1, 0.164, 1.2, 0.16, 19.7], "1000 to 1100": [6.4, 0.225, 1.1, 0.17, 14.9], "1100 to 1200": [2.5, 0.195, 0.3, 0.07, 5.5], "1200 to 1300": [0.3, 0.038, 0.0, 0.03, 0.8], "1300 to 1400": [0.1, 0.059, 0.0, 0.02, 0.7], "1400 to 1500": [0.4, 0.06, 0.0, 0.02, 2.1]}}, "dielectric_response": {"method": "Perturbation theory in r²SCAN+rVV10 by our DFT code, on a shifted 2×2×2 mesh, with the ions' part from the harmonic modes at Γ. One soft mode can dominate that part in a cell, so these are medians over every cell.", "known_error": "These weren't themselves checked against measurements. In 356 oxide cells both constants were a median 2% above those of a method in VASP, whose static constant erred by about 25% against measured oxides. That one was 1.6 to 1.8 times too high for five of nine films with much La or Zr, and only 0.4 to 0.6 of the four highest measured constants, those of Nb₂O₅, SrTa₂O₆, LaLuO₃ and a bismuth borate.", "electronic_dielectric_constant": 3.04, "static_dielectric_constant": 10.9, "mean_born_charges_e": {"B": 2.27, "La": 4.02, "O": -1.95, "Si": 3.33, "Ti": 3.99}}, "run_times": ["r²SCAN+rVV10 relaxation, perturbation theory with a field and Allen–Feldman sums in our DFT code, 6 runs (96 to 104 atoms): 410 to 569 s each on 16 vCPUs (AMD EPYC)."]}